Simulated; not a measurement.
{"formula": "SnGeS2", "space_group": "Pmn2_1", "property": "relaxed structure and formation energy", "method": {"name": "r²SCAN+rVV10", "program": "dft", "known_error": "On layered crystals in our tests, it missed measured formation enthalpies by 0.08 eV per atom and volumes by 1.9% on average. Its competing phases and elements may have used any of our builds. Put on one zero, their energies agreed within 0.13 meV per atom in nine of ten, but about one magnetic run in fifty ended in another state."}, "notes": ["A learned potential took the relaxation's first steps, and DFT finished it. No distortion of lower symmetry was looked for, except any that an order of spins or orbitals brings, so the crystal may be unstable against one.", "The values with spin–orbit coupling rest on a further run, with no atom moved. All the others leave it out.", "The hull is built from a list of measured and predicted phases of these elements, in the same method. Most of those were relaxed by a learned potential and then loosely by DFT, which in a few left the potential's cell as it was.", "A label such as S1 counts that element's sites, in the structure's order.", "The formation energy is relative to grey Sn, diamond Ge and orthorhombic S₈."], "caution": "Some of these results are doubtful; see the notes after them.", "structure": {"cell": {"a": 3.787, "b": 10.806, "c": 4.441}, "sites": [["Sn", "2a", 0, 0.1382, 0], ["Ge", "2a", 0, 0.6217, 0.242], ["S", "2a", 0, 0.4054, 0.3924], ["S", "2a", 0, 0.8975, 0.8962]], "relaxed_in": "r²SCAN+rVV10", "before_relaxation": {"source": "a calculated one from the Open Quantum Materials Database", "space_group": "Pmn2_1", "cell": {"a": 3.852, "b": 11.002, "c": 4.403}, "sites": [["Sn", "2a", 0, 0.136, 0], ["Ge", "2a", 0, 0.6199, 0.2467], ["S", "2a", 0, 0.4046, 0.3886], ["S", "2a", 0, 0.8969, 0.9088]]}}, "values": {"formation_energy_eV_per_atom": -0.39, "energy_above_hull_meV_per_atom": 24, "cohesive_energy_eV_per_atom": 3.81, "band_gap_eV": 1.05, "gap_is_direct": false, "least_direct_gap_eV": 1.47, "density_g_per_cm3": 4.67, "volume_Å3_per_atom": 22.72, "magnetic_order": "none", "formation_energy_with_spin_orbit_eV_per_atom": -0.385, "band_gap_with_spin_orbit_eV": 1.01, "least_direct_gap_with_spin_orbit_eV": 1.46, "dimensions_of_bonding": 2, "is_polar": true, "nearest_neighbours_Å": {"Ge–S": 2.43, "Sn–S": 2.61}, "neighbours": {"Sn": "6 S (3 at 2.61 to 2.64 and 3 at 3.31 to 3.37 Å) [SnS₃ trigonal pyramid; 1 more S at 3.95 Å]", "Ge": "3 S (1 at 2.43 and 2 at 2.47 Å) [GeS₃ trigonal pyramid]", "S1": "3 Ge (1 at 2.43 and 2 at 2.47 Å)", "S2": "5 Sn (2 at 2.61, 1 at 2.64 and 2 at 3.31 Å)"}, "shortest_distances_of_other_pairs_Å": {"Sn–Ge": 3.41, "Sn–Sn": 3.79, "Ge–Ge": 3.79}, "lowest_mixture_of_other_formulas": [{"formula": "SnGeS3", "space_group": "P2_1/c", "share_of_atoms": 0.625, "formation_energy_eV_per_atom": -0.454, "structure_is_from": "the Materials Project"}, {"formula": "SnS", "space_group": "Pnma", "share_of_atoms": 0.25, "formation_energy_eV_per_atom": -0.522, "structure_is_from": "the Materials Project"}, {"formula": "Ge", "share_of_atoms": 0.125}], "energy_above_that_mixture_meV_per_atom": 24}, "notes_on_the_results": {"notes": ["Through its 6 S, Sn shares edges with 8 Sn, and corners with 4 Sn (Sn–S–Sn 161°) and 3 Ge. Through its 3 S, Ge shares corners with 3 Sn and 6 Ge (Ge–S–Ge 100 to 107°).", "The strongest bonds, judged by their lengths, form layers, and the shortest contact between those is Ge–S at 3.35 Å.", "Another structure of this formula, one from OQMD in space group Pmc2_1, lies 3 meV per atom below the crystal, which counts as a tie, and has nearly the same volume.", "No moments survive from a start with parallel spins.", "The band gap is indirect, from a point near k = (0, 0.47, 0.42) to a point near k = (0.33, 0, 0). The least direct gap lies at a point near k = (0, 0.36, 0.42). Here k is in the reciprocal axes of the conventional cell.", "At its size, the gap in r²SCAN+rVV10 is typically 20 to 40% too narrow, by our tests, and can be under half the real one."]}, "run_times": {"relaxation_and_ground_state": ["The learned potential PET-MAD, first guess at the structure, which DFT may not use (8 atoms): 12 s on 4 vCPUs (Intel Xeon).", "r²SCAN+rVV10 single point, 2 runs (8 atoms): 5 s (40 k-points) and 14 s (60 k-points, spin-polarised) on 4 vCPUs (AMD EPYC).", "r²SCAN+rVV10 relaxation (8 atoms, 60 k-points, 9 steps): 27 s on 4 vCPUs (AMD EPYC).", "r²SCAN+rVV10 relaxation (8 atoms, 210 k-points, 7 steps): 14 s on 16 vCPUs (AMD EPYC).", "r²SCAN+rVV10 single point with band energies, 3 runs (8 atoms, 60 k-points): from 13 s (bands at 37 k-points) to 18 s (bands at 86 k-points) on 4 vCPUs (AMD EPYC), summing to 47 s.", "r²SCAN+rVV10+SOC single point with band energies (8 atoms, 40 k-points, bands at 15 k-points): 7 s on 16 vCPUs (AMD EPYC).", "Together these used 13 vCPU-minutes."]}}